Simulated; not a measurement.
{"formula": "ScTiIrO6", "space_group": "P-31c", "property": "electronic permittivity and Born charges", "method": {"name": "HSE06 perturbation theory, with the ions held, on the structure from r²SCAN", "program": "dft", "known_error": "In our tests of HSE06 on 15 magnetic insulators, beside four in which it gave no value or didn't finish, the electronic permittivity was typically 6% from the measured one, and no crystal's mean error was much over 10%, except in two compounds of Eu, whose values were 20 and 51% too high, but no tested crystal had a moment on a 4d or 5d metal."}, "notes": ["The values leave out spin–orbit coupling.", "The remaining notes are on the crystal's structure and ground state.", "The magnetic orders were compared without spin–orbit coupling, which is strong on Ir, and can change which is lowest.", "r²SCAN can choose the wrong magnetic order, or give one to a crystal that really has none."], "caution": "Some of these results are doubtful; see the notes after them.", "structure": {"cell": {"a": 5.027, "c": 9.184}, "sites": [["Sc", "2b", 0, 0, 0], ["Ti", "2c", "1/3", "2/3", 0.25], ["Ir", "2d", "2/3", "1/3", 0.25], ["O", "12i", 0.0004, 0.3446, 0.1343]], "relaxed_in": "r²SCAN", "starting_structure": "a calculated one from the Alexandria database"}, "values": {"electronic_permittivity": null, "refractive_index": null, "principal_refractive_indices": null, "birefringence": null, "reflectance_below_the_gap": null, "electronic_polarisability_Å3_per_formula_unit": null, "electronic_permittivity_tensor": null, "born_charges_e": null}, "ground_state": {"method": "r²SCAN", "program": "dft", "energy_above_hull_meV_per_atom": 74, "magnetic_order": "antiferromagnetic", "kind_of_order_is_decided_in_this_method": false}, "notes_on_the_results": {"notes": ["No permittivity is given. In HSE06 this magnet came out with no gap, or almost none. Its states weren't searched in that functional, so that needn't be the lowest.", "The remaining notes are on the crystal's structure and ground state.", "The magnetic order is undecided, since the lowest states are too close to rank with confidence.", "The Ir ions lie on a symmetry axis and, by a rough count from the net moment, may have their d level partly filled, and no run started from a Jahn–Teller distortion that alternates from ion to ion. So r²SCAN could have missed a gap that needs such a distortion, or an order of the orbitals or charges.", "Without a U, the gap in r²SCAN of a compound with moments on an open d shell can be several times too narrow.", "By the formula's charges, its Ir has four 5d electrons, and in an octahedron spin–orbit coupling usually leaves such an ion with no moment (J = 0). So the real crystal may well have no moments on Ir, and no order of them. In our tests K₂OsBr₆ and Ba₂YIrO₆ kept their moments even with the coupling, though both are really non-magnetic (Warzanowski et al., doi:10.1103/PhysRevB.108.125120, 2023; and Hammerath et al., arXiv:1707.06027, 2017)."]}, "run_times": {"this_property": ["HSE06 single point (18 atoms, 48 k-points, spin-polarised): 3.1 min on 16 vCPUs (Intel Xeon)."]}}